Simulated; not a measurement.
{"formula": "V7Zn", "space_group": "R-3m", "property": "orbital make-up of the electronic states", "method": {"name": "r²SCAN, with Löwdin's projections of the states", "program": "our DFT code", "known_error": "In our tests on 61 crystals, our DFT code and VASP agreed within 0.05 eV on a centre and 1 point on a share nine times in ten, but another choice of orbitals often changes a share by 10 to 60% of itself, and typically moves a centre by 0.1 eV, or by 0.3 for an early metal's d and 0.7 for a metal's p."}, "notes": ["Our DFT code projects the states on free atoms' orbitals, made orthogonal by Löwdin's method, and our own script averages over energy, so counts and shares are approximate.", "A shell's centre is the mean energy of the middle 80% of its filled states, over all its element's atoms, and its marks are the means around their 10% and 90% points. Its count includes its share of the bonds, so a formally empty shell has one too.", "In our tests against measurement (in arXiv:1505.05245 and arXiv:2007.11150), r²SCAN put the d states of Zn and Cd 1.6 to 3.2 eV too high.", "Energies are from the Fermi level, and states are counted down to −17 eV. A shell may have gaps between its marks, so its centre is a mean and needn't be a level. Weight in a distant band can pull a mark far out, and the centre too.", "Densities of states are of both spins, and are converged to about 5%, except beside narrow peaks and in dips. Those at the Fermi level are averaged over about 0.1 eV, so beside a steep edge they take in its tail.", "The rest of the states lies in shells that aren't named, such as most elements' outer s, or in no orbital, as between the atoms. Most metals' empty p shells aren't projected on, so their neighbours' counts and shares take in part of that weight."], "caution": "The crystal's structure or ground state is in some doubt; see the notes after the results.", "values": {"filled_shells": {"V 3d": {"electrons_per_atom": 4.0, "centre_eV": -1.49, "lower_mark_eV": -3.1, "upper_mark_eV": -0.4}, "Zn 3d": {"electrons_per_atom": 9.9, "centre_eV": -7.34, "lower_mark_eV": -7.6, "upper_mark_eV": -7.1}}, "states_at_the_fermi_level_per_eV_per_atom": 0.95, "mean_states_per_eV_per_atom_in_ranges_from_the_fermi_level": {"−1.5 to 0 eV": 1.5, "−0.3 to 0 eV": 1.11, "0 to 0.3 eV": 1.06, "0 to 1.5 eV": 0.86}, "shares_at_the_fermi_level_percent": {"V 3d": 85, "the rest": 14}, "states_at_the_fermi_level_per_eV_per_atom_of_its_element": {"V 3d": 0.93, "Zn 3d": 0.027}}, "structure": {"cell": {"a": 8.544, "c": 10.158}, "sites": [["V", "6c", 0, 0, 0.1232], ["V", "18h", 0.163, 0.837, 0.9567], ["V", "18h", 0.1648, 0.8352, 0.2052], ["Zn", "6c", 0, 0, 0.3761]], "relaxed_in": "r²SCAN", "starting_structure": "a calculated one from the Alexandria database"}, "ground_state": {"method": "r²SCAN", "program": "our DFT code", "energy_above_hull_meV_per_atom": 24, "magnetic_order": "ferrimagnetic", "kind_of_order_is_decided_in_this_method": false}, "notes_on_the_results": {"notes": ["Within 1.5 eV of the Fermi level the density of states, per eV and atom and averaged over about 0.1 eV, is highest (2.09) at −1.30 eV. It stays above half of that from −1.63 to −0.12 eV, which reaches beyond those 1.5 eV. Within 1.5 eV of the Fermi level it is lowest (0.47) at +1.05 eV.", "The remaining notes are on the crystal's structure and ground state.", "The magnetic order is undecided, since the lowest states are too close to rank with confidence. DFT often gives a metal weak moments that the real one lacks, so this one's may not be real."]}, "run_times": {"this_property": ["Our DFT code, r²SCAN single point with density of states (16 atoms, 6×6×6 k-mesh, 11×11×11 k-mesh for the density of states, spin-polarised): 66 s on 16 vCPUs (AMD EPYC)."]}}